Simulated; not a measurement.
{"formula": "UI2Br2", "space_group": "C2/c", "property": "magnetic ordering temperature, exchange couplings and magnons", "method": {"name": "r²SCAN+rVV10 fit to collinear orders' energies, with a classical Monte Carlo", "program": "The DFT code and UppASD 6.0.2", "known_error": "Our tests had too few crystals with such spins to give its error."}, "notes": ["These values belong to the calculated collinear order, which may well not be the real one, and another order would have others.", "The couplings are from the energies of collinear orders, with the relaxed crystal held. 16 runs were made, in cells of up to 20 atoms. The k-meshes have 24 to 50 points.", "The Curie–Weiss temperature is much rougher than an ordering temperature, and can have the wrong sign where couplings compete.", "With the same couplings, quantum spins S would have mean-field and Curie–Weiss temperatures (S + 1)/S times as large as these classical ones.", "The remaining notes are on the crystal's structure and ground state.", "A partly filled 5f shell has several states in r²SCAN, and a calculation can end in one that is up to 0.1 eV per atom above the lowest, with another gap and another ranking of the magnetic orders.", "The ground state's moments on uranium are the spins alone, without the orbital moments that spin–orbit coupling brings. The real moments on uranium, and their order, may be quite different, or they may vanish.", "r²SCAN puts the filled 5f levels of uranium too high and the empty ones too low, so the real gap may be much wider than r²SCAN's, as it was by 1.5 to 2 eV in our tests of three dioxides.", "With spin–orbit coupling a gap in r²SCAN+rVV10 is usually too narrow, so it needn't be nearer the real one than the gap without.", "r²SCAN+rVV10 can choose the wrong magnetic order, or give one to a crystal that really has none."], "caution": "Some of these results are doubtful; see the notes after them.", "values": {"curie_temperature_K": null}, "structure": {"cell": {"a": 13.503, "b": 8.225, "c": 7.27, "beta": 90.72}, "sites": [["U", "4e", 0, 0.1437, 0.25], ["I", "8f", 0.134, 0.3823, 0.104], ["Br", "8f", 0.1154, 0.1077, 0.5847]], "relaxed_in": "r²SCAN+rVV10", "starting_structure": "a calculated one, made by putting other elements into a structure from the Materials Project or the Crystallography Open Database and relaxing it with the learned potential PET-OMat"}, "ground_state": {"method": "r²SCAN+rVV10", "program": "dft", "energy_above_hull_meV_per_atom": 30, "magnetic_order": "ferromagnetic", "kind_of_order_is_decided_in_this_method": false}, "notes_on_the_results": {"notes": ["The fit is too poor for any of the figures below to be given as a value. Such a misfit comes from couplings of more than two spins, from orbitals that are filled differently in different orders, or from longer couplings than could be fitted.", "They are fitted to E = −Σ J e·e over pairs of unit vectors, so a positive J favours parallel spins. There are 7 couplings, out to 8.2 Å, which take in those of longer bonds. Of the couplings, 3 are too small to tell from none, and taken as none. The fit misses the energies by 1.5 meV per spin, where those energies span 18 meV per spin. The spins are U 2.0 μB, by the orders' net moments. Spin–orbit coupling is left out, and the functional describes the f moments of U badly, so what follows may be far from the truth.", "The chief couplings in meV, each with the first atom's number of such neighbours: U–U +1.94 (2 at 4.34 Å), −3.29 (2 at 6.90 Å), −2.12 (2 at 7.27 Å), +4.15 (2 at 8.23 Å).", "All of one atom's couplings add up to: U +1.35 meV.", "Cooled in UppASD, the model ends in a spiral or canted state, 5.7 meV per spin below this order. That gain is 89.4% of the cooled state's energy. In that state the U–U pairs at 6.90 Å that are parallel in this order have a mean cosine of −0.19, and the U–U pairs at 7.27 Å that are parallel in this order have a mean cosine of −0.93.", "In a classical Monte Carlo (UppASD) the cooled state orders at 18 K, against 49 K in mean field. That state isn't the collinear order that was calculated. In one direction its order has next to no stiffness, since its layers or chains are hardly coupled or since couplings cancel, and a lone layer or chain of such spins never quite orders. So the Monte Carlo's figure is only an estimate: the temperature at which the order spreads across the finite sample that was simulated, or across one of its layers. Whether and where the real crystal orders would depend on its anisotropy and on quantum fluctuations, which are left out. The Curie–Weiss temperature is +5.2 K for these classical spins.", "The remaining notes are on the crystal's structure and ground state.", "The crystal's relaxation moved far from the starting structure.", "The magnetic order is undecided, since an order that lay near or below parallel spins in rougher runs has no final run on this structure."]}, "run_times": {"this_property": ["r²SCAN+rVV10 single point, 16 runs (spin-polarised): from 13 s (10 atoms, 50 k-points) to 3.3 min (20 atoms, 24 k-points) on 16 vCPUs, summing to 16 min.", "UppASD, classical Heisenberg Monte Carlo temperature scan with the model's ground state (4 spins and 16 couplings per cell, supercells of some thousands of spins): 57 s on 16 vCPUs (Intel Xeon).", "Together these used 4.6 vCPU-hours."]}}